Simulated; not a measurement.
{"formula": "Ag2CrO2(PO4)", "space_group": "C2/m", "property": "surface energy and band edges", "of": {"face": "(2 0 1)", "termination": "Ag2O, with 3 O at 0.40 Å beneath it as cut"}, "method": {"name": "r²SCAN on a slab, with HSE06 for the band edges that are marked so", "program": "dft", "known_error": "Magnets with a gap are untested, and on ten faces of other crystals ionisation energies were on average 0.8 eV too low in r²SCAN and 0.4 eV off in HSE06, and up to 1.7 and 1.1 too low."}, "notes": ["The slab was started in the crystal's magnetic order, and no other was tried at the face.", "The moments are sizes, for each element's outermost atoms, however deep those lie. Each is within a sphere whose radius is about 0.4 of its atom's shortest bond, so a change in that bond at the face changes the value by that alone.", "The cut breaks 14.2 Ag–O (2.45 to 2.59 Å) and 3.6 Cr–O (2.18 Å) bonds per nm², besides 7.1 Ag–O (2.81 Å) contacts, for the two new faces together.", "The slab's atoms weren't shaken in DFT, so any distortion that orders the orbitals at the face may have been missed. In our tests with a U on six faces whose ions have a choice of orbitals, shaking lowered two surface energies, by 12 and 23%.", "The slab is bare and stoichiometric. A learned potential (PET-OMat) chose its cut and starting positions, from which r²SCAN relaxed it, with its middle held. A reconstruction may have been missed.", "The remaining notes are on the crystal's structure and ground state.", "r²SCAN can choose the wrong magnetic order, or give one to a crystal that really has none."], "caution": "Some of these results are doubtful; see the notes after them.", "structure": {"cell": {"a": 12.199, "b": 6.316, "c": 6.332, "beta": 91.31}, "sites": [["Ag", "8j", 0.1041, 0.2547, 0.1262], ["Cr", "4i", 0.1186, 0, 0.5796], ["P", "4i", 0.3458, 0, 0.3437], ["O", "4i", 0.0088, 0, 0.3035], ["O", "4i", 0.2121, 0, 0.7589], ["O", "4i", 0.2183, 0, 0.3238], ["O", "4i", 0.3939, 0, 0.1224], ["O", "8j", 0.1162, 0.3042, 0.5317]], "relaxed_in": "r²SCAN", "starting_structure": "a calculated one from the Open Quantum Materials Database", "slab": {"atoms": 200, "thickness_A": 21.7, "surface_cell": {"a": 9.44, "b": 12.63, "gamma": 70.4}}}, "values": {"surface_energy_J_per_m2": 0.3, "ionisation_energy_eV": 6.21, "electron_affinity_eV": 5.5, "ionisation_energy_hse06_eV": 7.21, "electron_affinity_hse06_eV": 5.19, "gap_at_face_eV": 0.71, "tensile_surface_stress_averaged_over_directions_N_per_m": 1.4, "outer_atoms_move_out_from_slab_middle_A": {"O": 0.0, "Ag": -0.3}, "moment_within_spheres_of_topmost_atoms_μB": {"Cr": 0.81}, "their_moment_within_spheres_in_the_crystal_μB": {"Cr": 0.82}}, "ground_state": {"method": "r²SCAN", "program": "dft", "energy_above_hull_meV_per_atom": 53, "magnetic_order": "antiferromagnetic", "kind_of_order_is_decided_in_this_method": false}, "notes_on_the_results": {"notes": ["In r²SCAN+U (U = 1 eV on Cr) the crystal has a gap of 0.47 eV. Here it's relaxed and cut without the U, which our slabs keep only for closed shells, or for magnets with a clear gap. The slab's d or f electrons may still have settled in other orbitals than the crystal's, which isn't checked directly.", "The remaining notes are on the crystal's structure and ground state.", "The magnetic order is undecided, since the lowest states are too close to rank with confidence.", "The gap depends on the order: in r²SCAN and on the same k-points, another state, with a net moment of 1.0 μB per formula unit, has a gap that is 0.26 eV narrower.", "Without a U, the gap in r²SCAN of a compound with moments on an open d shell can be several times too narrow."]}, "run_times": {"this_property": ["The learned potential PET-OMat, first guess at the structure, which DFT may not use (40 atoms): 26 s on 4 vCPUs (AMD EPYC).", "The learned potential PET-OMat, screening and relaxations of candidate slabs, 5 runs: from 8 s (at most 96 atoms) to 13 min (at most 200 atoms, 7 faces) on 16 vCPUs (Intel Xeon), summing to 32 min.", "r²SCAN relaxation in a fixed cell, 6 runs (spin-polarised, cell with vacuum): from 2.6 min (80 atoms, 9 k-points, 10 steps) to 9.6 min (200 atoms, 6 k-points, 7 steps) on 16 vCPUs (AMD EPYC), summing to 33 min.", "r²SCAN single point, 12 runs (spin-polarised): from 35 s (40 atoms, 72 k-points) to 7.6 min (200 atoms, 12 k-points, cell with vacuum) on 16 vCPUs, summing to 29 min.", "r²SCAN single point with band energies, 5 runs (spin-polarised): from 14 s (40 atoms, 18 k-points, bands at 1 k-point) to 12 min (200 atoms, 12 k-points, bands at 14 k-points, cell with vacuum) on 16 vCPUs (AMD EPYC), summing to 29 min.", "HSE06 single point with band energies (40 atoms, 18 k-points, bands at 2 k-points, spin-polarised): 2.6 min on 32 vCPUs (Intel Xeon).", "HSE06 single point, 3 runs (4 k-points, spin-polarised, cell with vacuum): from 11 min (80 atoms) to 14 min (120 atoms) on 16 vCPUs, summing to 38 min.", "Together these used 44 vCPU-hours.", "These runs were for 3 cuts of its faces together."]}}